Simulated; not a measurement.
{"formula": "SrGa2O4", "space_group": "P2_1/c", "property": "the electronic and static permittivities, Born charges and optical vibrations at Γ", "method": {"name": "the dielectric response, starting from the crystal as relaxed in r²SCANh", "program": "our DFT code", "run_in": "r²SCANh", "by_quantity": ["birefringence: r²SCANh, of the electrons alone, at long wavelengths; in size", "refractive index: r²SCANh, of the electrons alone, at long wavelengths"], "in_general": "Perturbation theory gives the electronic permittivity and, except in most magnets, the Born charges. Where it can't take the ground state's functional, another stands in. Harmonic vibrations give the ions' part. Against measurements, r²SCAN's electronic permittivity was typically 5% off (HSE06's 2%), at worst 31% high or 66% low, and the top frequency 3%. Across 120 crystals, r²SCAN's static permittivity was typically 4% off below 20, and 21% above. Our DFT code gives the electrons' response and force constants. A repeat uses VASP. Our own scripts take slopes where runs give only forces or Berry phases, impose symmetry and sum rules, find the modes, and apply Gonze and Lee's formulas.", "caveats": ["Our DFT code calculated the response to a field and the vibrations at Γ by perturbation theory in r²SCANh, for the relaxed crystal. The force constants come from a coarser k-mesh than usual, and are corrected by the change that r²SCAN shows between the two. The field's k-mesh was a little too coarse. So the response is corrected by two thirds of the change that r²SCAN shows from that mesh to a converged one, since HSE06's electronic permittivity changed by about that share in our tests.", "Those differ slightly, which adds to the error of any difference between the runs, and can by itself fail a check."]}, "structure": {"cell": {"a": 8.371, "b": 8.973, "c": 10.666, "beta": 94.01}, "sites": [["Sr", "4e", 0.004, 0.212, 0.3694], ["Sr", "4e", 0.4641, 0.7377, 0.1508], ["Ga", "4e", 0.1779, 0.056, 0.1402], ["Ga", "4e", 0.2201, 0.5644, 0.3696], ["Ga", "4e", 0.2946, 0.1077, 0.6205], ["Ga", "4e", 0.3042, 0.5948, 0.8901], ["O", "4e", 0.021, 0.011, 0.8209], ["O", "4e", 0.1531, 0.2437, 0.076], ["O", "4e", 0.2174, 0.5644, 0.0417], ["O", "4e", 0.2263, 0.7493, 0.293], ["O", "4e", 0.2596, 0.5852, 0.5393], ["O", "4e", 0.2831, 0.0786, 0.2981], ["O", "4e", 0.3509, 0.0587, 0.7857], ["O", "4e", 0.4904, 0.1603, 0.567]], "relaxed_in": "r²SCANh", "starting_structure": "a calculated one from the Materials Project"}, "values": {"electronic_permittivity": 3.06, "static_permittivity": 9.6, "refractive_index": 1.749, "birefringence": 0.036, "lowest_optical_vibration_at_Γ_in_cm⁻¹": 53, "highest_vibration_at_Γ_without_the_longitudinal_shift_in_cm⁻¹": 787, "highest_vibration_at_Γ_with_the_longitudinal_shift_in_cm⁻¹": 799}, "notes_on_the_results": {"notes": ["Our DFT code calculated the response to a field and the vibrations at Γ by perturbation theory in r²SCANh, for the relaxed crystal. The force constants come from a coarser k-mesh than usual, and are corrected by the change that r²SCAN shows between the two. The field's k-mesh was a little too coarse. So the response is corrected by two thirds of the change that r²SCAN shows from that mesh to a converged one, since HSE06's electronic permittivity changed by about that share in our tests. Uncorrected, its mean is 3.04.", "Electronic permittivity ε∞, with the ions held: 3.07 along b, and from 2.99 to 3.11 in the plane of a and c, with a mean of 3.06. Well below the gap and above the vibrations, the mean gives a refractive index of 1.749, and the birefringence is 0.036.", "Born charges in e, as means over directions, with their range over an element's sites: Sr +2.47 to +2.48, Ga +2.66 to +2.69, O −1.98 to −1.93.", "Static permittivity, with the ions free and the cell held: 9.95 along b, and from 8.22 to 10.7 in the plane of a and c, with a mean of 9.64. Of the 6.58 that the ions add to the mean, 0.44 comes from the vibration at 165 cm⁻¹ (kinetic energy 51% Sr, 25% O and 24% Ga). The lowest vibration that adds 0.1 or more is at 68 cm⁻¹ (59% Sr, 24% O and 17% Ga), and adds 0.25. The polar vibrations' mean frequency, weighted by what each adds and taken over inverse squares, is 141 cm⁻¹. That leaves out those under 68 cm⁻¹, which together add only 0.06.", "Optical vibrations at Γ, without the longitudinal shift, run from 53 to 787 cm⁻¹, and number 165. The lowest one's kinetic energy is 42% Sr, 31% Ga and 27% O, and the highest one's 94% O. With the field that a long polar wave brings, the highest frequency in any direction is 799 cm⁻¹."]}, "run_times": {"this_calculation": ["Our DFT code, r²SCANh DFPT Γ-point phonons with their ground state (56 atoms, 6 k-points): 3.8 h on 32 vCPUs (Intel Xeon).", "Our DFT code, r²SCAN DFPT Γ-point phonons with their ground state, 2 runs (56 atoms): 1.9 min (6 k-points) and 3.6 min (12 k-points) on 16 vCPUs (AMD EPYC).", "Our DFT code, r²SCANh single point (56 atoms, 4 k-points): 38 s on 16 vCPUs (AMD EPYC).", "Our DFT code, r²SCANh DFPT permittivity and Born charges with their ground state (56 atoms, 4 k-points): 9.6 min on 32 vCPUs (AMD EPYC).", "Our DFT code, r²SCAN DFPT permittivity and Born charges with their ground state (56 atoms, 4 k-points): 2.6 min on 16 vCPUs (AMD EPYC).", "Our DFT code, r²SCAN DFPT permittivity and Born charges with their ground state (56 atoms, 12 k-points, further k-points of its own for the field's response): 74 s on 16 vCPUs (AMD EPYC).", "Together these used 129 vCPU-hours."]}}